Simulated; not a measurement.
{"formula": "Au2Zn2In", "space_group": "P4/mbm", "property": "electric field gradients and quadrupole couplings", "method": {"name": "r²SCAN", "program": "dft", "known_error": "These runs use's own PAW data, which differ from the ground state's."}, "notes": ["The gradients are for atoms at rest. Vzz is the tensor's principal value of largest size. A coupling is the size of eQVzz/h, for the isotope's tabulated quadrupole moment Q (Stone, IAEA, INDC(NDS)-0833, 2021).", "Spin–orbit coupling is left out, which can move the gradients at and beside Au and In. In our tests it moved some heavy elements' by next to nothing, and Bi's in Bi₂Se₃ by over half."], "caution": "Some of these results are doubtful; see the notes after them.", "structure": {"cell": {"a": 7.871, "c": 2.895}, "sites": [["Au", "4g", 0.1689, 0.6689, 0], ["Zn", "4h", 0.3733, 0.8733, 0.5], ["In", "2a", 0, 0, 0]], "relaxed_in": "r²SCAN", "starting_structure": "a calculated one from the Alexandria database"}, "values": {"sites": {"Au": {"Vzz_1e21_V_per_m2": -14.8, "asymmetry": 0.98, "isotope": "197Au", "quadrupole_coupling_size_MHz": 196, "highest_NQR_line_MHz": 112}, "Zn": {"Vzz_1e21_V_per_m2": 2.65, "asymmetry": 0.57, "isotope": "67Zn", "quadrupole_coupling_size_MHz": 7.81, "highest_NQR_line_MHz": 2.22}, "In": {"Vzz_1e21_V_per_m2": -3.85, "asymmetry": 0.0, "isotope": "115In", "quadrupole_coupling_size_MHz": 71.9, "highest_NQR_line_MHz": 12.0}}}, "ground_state": {"method": "r²SCAN", "program": "dft", "energy_above_hull_meV_per_atom": 84, "magnetic_order": "none"}, "notes_on_the_results": {"notes": ["By Löwdin's projections in the DFT code, Au's d orbitals hold 9.74 electrons, and dxy + dx²−y² − (dxz + dyz)/2 − dz² is −0.01, with z along the axis of Vzz. These counts move charge from anions to cations, so they compare only between sites with like neighbours, and to about 0.03 electron. A positive imbalance makes Vzz more positive, but uneven p orbitals, which aren't counted, often outweigh it.", "The gradient at Au is less sure than the known error says. Those of linear gold(I) were 11 to 38% too small, and those of square-planar gold(III) up to 1.9 mm/s off, most of all where the measured one is near zero.", "At Zn and In, a coarser mesh of k-points may change the gradient by up to a quarter, or by 0.04 × 10²¹ V/m² where it is small.", "Where the asymmetry is near 1, Vzz's sign and axis say little."]}, "run_times": {"this_property": ["r²SCAN single point with electric field gradients (10 atoms, 2,268 k-points): 74 s on 4 vCPUs (Intel Xeon).", "r²SCAN single point with electric field gradients on a coarser k-mesh as a check (10 atoms, 960 k-points): 17 s on 4 vCPUs (Intel Xeon).", "r²SCAN single point (10 atoms, 500 k-points): 44 s on 4 vCPUs (Intel Xeon).", "Together these used 9.0 vCPU-minutes."]}}